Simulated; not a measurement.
{"formula": "LiAsF6·H2O", "space_group": "Imma", "property": "band gap under pressure", "method": {"name": "r²SCAN, from cells of slightly less and more volume with the shape and atoms relaxed, at 0 K", "program": "dft", "known_error": "In our tests of r²SCAN on nine mostly stiff crystals without moments, the gap's dE/d ln V was on average 1.0 eV from the measured one and its dE/dP 7 meV per GPa, though a soft crystal's error per GPa can be many times that."}, "notes": ["The remaining notes are on the crystal's structure and ground state.", "The gap of a halide in r²SCAN is typically 25 to 35% too narrow, by our tests."], "caution": "Some of these results are doubtful; see the notes after them.", "values": {"gap_slope_with_pressure_meV_per_GPa": null, "gap_slope_with_log_volume_eV": null, "least_direct_gap_slope_with_log_volume_eV": null, "hydrostatic_bulk_modulus_GPa": 23.9}, "structure": {"cell": {"a": 7.406, "b": 10.491, "c": 6.129}, "sites": [["Li", "4c", 0.25, 0.25, 0.25], ["H", "8h", 0, 0.1766, 0.5143], ["As", "4a", 0, 0, 0], ["O", "4e", 0, 0.25, 0.4181], ["F", "8h", 0, 0.0293, 0.7221], ["F", "16j", 0.1663, 0.1157, 0.035]], "relaxed_in": "r²SCAN", "starting_structure": "a calculated one from the Materials Project"}, "ground_state": {"method": "r²SCAN", "program": "dft", "energy_above_hull_meV_per_atom": 0, "band_gap_eV": 5.68, "magnetic_order": "none"}, "notes_on_the_results": {"notes": ["With 2% less and more volume (steps of 0.02 in ln V), and the shape and atoms relaxed, the pressure changes by +0.52 and −0.44 GPa, which is a bulk modulus of 23.9 GPa. Each 1% of volume changes a by 0.30%, b by 0.17% and c by 0.52%.", "The r²SCAN gap changes by −9 meV when squeezed and by +19 meV when stretched. Those make no single slope. The squeezed side alone gives a dE/d ln V of 0.47 eV and the stretched side 0.93, and neither counts as a result.", "The least direct gap changes by −9 meV when squeezed and by +19 meV when stretched. Those make no single slope. The squeezed side alone gives a dE/d ln V of 0.47 eV and the stretched side 0.93, and neither counts as a result."]}, "run_times": {"this_property": ["r²SCAN relaxation in a fixed cell, 8 runs (22 atoms, 160 k-points): from 9 s (2 steps) to 20 s (4 steps) on 16 vCPUs (AMD EPYC), summing to 1.7 min.", "r²SCAN single point with band energies, 3 runs (22 atoms, 45 k-points): from 7 s (bands at 37 k-points) to 11 s (bands at 46 k-points) on 16 vCPUs (AMD EPYC), summing to 26 s.", "Together these used 34 vCPU-minutes."]}}